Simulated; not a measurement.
{"formula": "BaY2CuO5", "space_group": "Pnma", "property": "relaxed structure and ground state", "method": {"name": "PBE+D3", "program": "dft", "in_general": "The crystal is relaxed with density functional theory in a plane-wave PAW code, using PBE+D3, with spin. That is PBE, a GGA functional, with the D3(BJ) correction for dispersion forces. DFT starts from a learned potential's guess (PET-MAD or PET-OMat) where that lies near the starting structure, and from the starting structure too where the guess goes far. A few collinear magnetic orders are tried wherever a moment survives, and the relaxation keeps the starting symmetry unless such an order lowers it. All this is at 0 K, for perfectly ordered crystals, without zero-point energy, spin–orbit coupling or a Hubbard U."}, "values": {"volume_Å3_per_atom": 13.65, "density_g_per_cm3": 6.2, "formation_energy_eV_per_atom": -2.777, "band_gap_eV": 0.87, "least_direct_gap_eV": 0.87, "magnetic_order": "antiferromagnetic", "net_spin_moment_μB_per_formula_unit": 0.0, "largest_atomic_spin_moment_μB": 0.55}, "structure": {"cell": {"a": 12.149, "b": 5.657, "c": 7.152}, "sites": [["Ba", "4c", 0.0948, 0.25, 0.0694], ["Y", "4c", 0.2124, 0.25, 0.6144], ["Y", "4c", 0.4259, 0.25, 0.8965], ["Cu", "4c", 0.3392, 0.25, 0.2828], ["O", "4c", 0.4008, 0.25, 0.5819], ["O", "8d", 0.0671, 0.5062, 0.6641], ["O", "8d", 0.2273, 0.0039, 0.3555]], "relaxed_in": "PBE+D3", "starting_structure": "a measured one from the Crystallography Open Database", "before_relaxation": {"space_group": "Pnma", "cell": {"a": 12.179, "b": 5.659, "c": 7.132}, "sites": [["Ba", "4c", 0.0952, 0.25, 0.0698], ["Y", "4c", 0.2118, 0.25, 0.6163], ["Y", "4c", 0.4261, 0.25, 0.8958], ["Cu", "4c", 0.3406, 0.25, 0.2873], ["O", "4c", 0.3996, 0.25, 0.5801], ["O", "8d", 0.0675, 0.5072, 0.6655], ["O", "8d", 0.2276, 0.0044, 0.3562]]}}, "measured": ["Measured at 293 K: a = 12.179 Å, b = 5.659 Å and c = 7.132 Å (Hsu et al., Acta Crystallographica B, 1996; COD 2101545). The relaxed volume is the same. In the measured cell, the relaxed fractional coordinates put every atom within 0.04 Å of its measured place."], "notes_on_the_results": {"notes": ["Relaxed BaY₂CuO₅: space group Pnma, 36 atoms in the primitive cell, 13.65 Å³ per atom, 6.20 g/cm³", "Neighbours: Ba has 11 O at 2.59 to 3.26 Å. Y1 has 7 O at 2.30 to 2.36 Å. Y2 has 7 O at 2.27 to 2.37 Å and 1 Cu at 2.96 Å. Cu has 5 O (2 at 1.98, 2 at 2.01 and 1 at 2.27 Å) and 2 Y at 2.83 and 2.96 Å [CuO₅ square pyramid]. O1 has 1 Cu at 2.27 Å, 2 Y at 2.27 and 2.30 Å and 3 Ba (1 at 2.59 and 2 at 2.83 Å). O2 and O3 have 1 Cu at 1.98 to 2.01 Å, 3 Y at 2.29 to 2.37 Å and 2 Ba at 2.95 to 3.26 Å. The shortest Ba–Cu distance is 3.28 Å, Y–Y 3.29 Å, Ba–Y 3.55 Å and Ba–Ba 3.78 Å.", "Formation energy: −2.777 eV per atom, from bcc Ba (space group Im-3m), hcp Y (space group P6_3/mmc), fcc Cu (space group Fm-3m) and O₂ molecules.", "Magnetism: antiferromagnetic, with no net moment. Spins are opposed in half of the Cu–Cu pairs at 5.05 Å and in all at 5.66 Å. The spins form alternating (011) layers, 4.4 Å apart. The moments within atomic spheres, whose radii are about 0.4 of each atom's shortest bond and so grow with it, are Cu ±0.55, O2 ±0.09, O3 ±0.09 μB.", "This is the lowest state found from 14 collinear starts. On the structure relaxed from parallel spins, rougher runs with fewer k-points give the states these energies in meV per Cu, by the share of Cu–Cu pairs that are opposed: this order (half at 5.05 Å, half at 5.74 Å, none at 6.09 Å and all at 7.15 Å), −17.4; half at 5.05 Å, half at 5.74 Å, none at 6.09 Å and none at 7.15 Å, −17.3; none at 5.05 Å, all at 5.74 Å, all at 6.09 Å and none at 7.15 Å, −14.6; all at 5.05 Å, none at 5.74 Å, all at 6.09 Å and none at 7.15 Å, −12.0; parallel, 0. With the full k-points, and relaxed only where that promised a gain, this state lies 17.9 meV per Cu below parallel spins. Relaxing this order promised next to no gain, so its structure is the one to which the parallel start relaxed. The list leaves out further states, from −11.8 up.", "Band gap (PBE+D3): 0.87 eV, direct. That is in the zone of the magnetic cell, which is twice as large as the crystal's primitive cell and folds its bands."]}, "run_times": {"this_calculation": ["The learned potential PET-MAD, first guess at the structure, which DFT may not use (36 atoms): 17 s on 4 vCPUs (AMD EPYC).", "PBE+D3 single point, 9 runs (36 atoms): from 11 s (24 k-points, light settings) to 48 s (24 k-points, spin-polarised) on 4 vCPUs, summing to 4.8 min.", "PBE+D3 single point, 14 runs (spin-polarised): from 17 s (72 atoms, 12 k-points, light settings) to 86 s (72 atoms, 48 k-points) on 16 vCPUs, summing to 7.0 min.", "PBE+D3 relaxation (36 atoms, 40 k-points, spin-polarised, 5 steps): 82 s on 16 vCPUs (Intel Xeon).", "PBE+D3 single point with band energies, 3 runs (72 atoms, 48 k-points, spin-polarised): from 56 s (bands at 10 k-points) to 1.7 min (bands at 48 k-points) on 16 vCPUs (AMD EPYC), summing to 4.2 min.", "s-dftd3, D3 dispersion energies at several volumes (36 atoms): 1 s on 4 vCPUs (AMD EPYC).", "Together these used 3.7 vCPU-hours."]}}